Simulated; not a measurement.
{"formula": "AuAsTe", "space_group": "Pca2_1", "property": "electric field gradients and quadrupole couplings", "method": {"name": "r²SCAN+rVV10", "program": "our DFT code", "known_error": "These runs use's own PAW data, which differ from the ground state's."}, "notes": ["The gradients are for atoms at rest. Vzz is the tensor's principal value of largest size. A coupling is the size of eQVzz/h, for the isotope's tabulated quadrupole moment Q (Stone, IAEA, INDC(NDS)-0833, 2021).", "Spin–orbit coupling is left out, which can move the gradients at and beside Au and Te. In our tests it moved some heavy elements' by next to nothing, and Bi's in Bi₂Se₃ by over half.", "The remaining notes are on the crystal's structure and ground state.", "Without spin–orbit coupling, a narrow gap in r²SCAN+rVV10 of a compound of Sb, Te, Hg or Tl can be too wide as well as too narrow."], "structure": {"cell": {"a": 8.308, "b": 6.221, "c": 6.029}, "sites": [["Au", "4a", 0.0042, 0.2318, 0], ["As", "4a", 0.103, 0.1261, 0.3799], ["Te", "4a", 0.1007, 0.636, 0.0986]], "relaxed_in": "r²SCAN+rVV10", "starting_structure": "a calculated one from the Alexandria database"}, "values": {"sites": {"Au": {"Vzz_1e21_V_per_m2": 25.5, "asymmetry": 0.06, "Vzz_axis": "at 88° to its shortest bond (to As)", "isotope": "197Au", "quadrupole_coupling_size_MHz": 338, "highest_NQR_line_MHz": 169}, "As": {"Vzz_1e21_V_per_m2": 15.1, "asymmetry": 0.62, "isotope": "75As", "quadrupole_coupling_size_MHz": 114, "highest_NQR_line_MHz": 60.3}, "Te": {"Vzz_1e21_V_per_m2": -27.0, "asymmetry": 0.65}}}, "ground_state": {"method": "r²SCAN+rVV10", "program": "our DFT code", "energy_above_hull_meV_per_atom": 33, "magnetic_order": "none"}, "repeats": [{"of": "a calculation of field gradients", "report": ["Electric field gradients at Au, by VASP in r²SCAN+rVV10, for the crystal at rest. Vzz is the tensor's principal value of largest size, in 10²¹ V/m², and η its asymmetry. C_Q is the size of eQVzz/h, for ¹⁹⁷Au, which has spin 3/2 and Q = +547 mb. Every atom is held where it was in our DFT code's calculation of the field gradients.", "Au: Vzz = +36.9 at 87° to its shortest bond (to As) and η = 0.01, so ¹⁹⁷Au has C_Q = 489 MHz and its NQR line at 244 MHz.", "Among this site's atoms, Vzz lies along 4 different directions.", "Vzz at other sites: As +14.2, Te −25.3.", "Spin–orbit coupling is left out, which can move the gradients at and beside Au and Te.", "The number of sites follows from the structure, which the repeat holds, so it isn't checked.", "In our repeats of about 150 crystals, VASP's gradients of over 10²¹ V/m² at Os to Hg differed in size from those of our DFT code by a median 19%, and were the larger four times in five."]}], "notes_on_the_results": {"notes": ["Among the atoms of Au, Vzz lies along 4 different directions.", "By Löwdin's projections in our DFT code, Au's d orbitals hold 9.54 electrons, and dxy + dx²−y² − (dxz + dyz)/2 − dz² is −0.28, with z along the axis of Vzz. These counts move charge from anions to cations, so they compare only between sites with like neighbours, and to about 0.03 electron. A positive imbalance makes Vzz more positive, but uneven p orbitals, which aren't counted, often outweigh it.", "The gradient at Au is less sure than the known error says. Those of linear gold(I) were 11 to 38% too small, and those of square-planar gold(III) up to 1.9 mm/s off, most of all where the measured one is near zero."]}, "run_times": {"this_property": ["Our DFT code, r²SCAN+rVV10 single point with electric field gradients (12 atoms, 108 k-points): 76 s on 4 vCPUs (Intel Xeon).", "Our DFT code, r²SCAN+rVV10 single point (12 atoms, 108 k-points): 1.7 min on 4 vCPUs (AMD EPYC).", "Together these used 12 vCPU-minutes."]}}